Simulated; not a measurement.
{"formula": "La3Cu2Si4", "space_group": "C2/m", "property": "orbital make-up of the electronic states", "method": {"name": "r²SCAN, with Löwdin's projections of the states", "program": "our DFT code", "known_error": "In our tests on 61 crystals, our DFT code and VASP agreed within 0.05 eV on a centre and 1 point on a share nine times in ten, but another choice of orbitals often changes a share by 10 to 60% of itself, and typically moves a centre by 0.1 eV, or by 0.3 for an early metal's d and 0.7 for a metal's p."}, "notes": ["Our DFT code projects the states on free atoms' orbitals, made orthogonal by Löwdin's method, and our own script averages over energy, so counts and shares are approximate.", "A shell's centre is the mean energy of the middle 80% of its filled states, over all its element's atoms, and its marks are the means around their 10% and 90% points. Its count includes its share of the bonds, so a formally empty shell has one too.", "Energies are from the Fermi level, and states are counted down to −12 eV, or −17 for La 5d and Si 3p. A shell may have gaps between its marks, so its centre is a mean and needn't be a level. Weight in a distant band can pull a mark far out, and the centre too.", "Densities of states are of both spins, and are converged to about 5%, except beside narrow peaks and in dips. Those at the Fermi level are averaged over about 0.1 eV, so beside a steep edge they take in its tail.", "The rest of the states lies in shells that aren't named, such as most elements' outer s, or in no orbital, as between the atoms. Most metals' empty p shells aren't projected on, so their neighbours' counts and shares take in part of that weight.", "The d shell of La is wide enough to take in part of the neighbours' states, so its weight in the filled states and at the Fermi level can be too high.", "The f shell of La is empty in the free atom, so its count is mixed in from other states, and its weight in the filled states and at the Fermi level depends much on the projection."], "caution": "The crystal's structure or ground state is in some doubt; see the notes after the results.", "values": {"filled_shells": {"La 5d": {"electrons_per_atom": 2.3, "centre_eV": -2.39, "lower_mark_eV": -7.4, "upper_mark_eV": -0.4}, "La 4f": {"electrons_per_atom": 0.2, "centre_eV": -1.67, "lower_mark_eV": -5.1, "upper_mark_eV": -0.2}, "Cu 3d": {"electrons_per_atom": 9.6, "centre_eV": -3.61, "lower_mark_eV": -4.3, "upper_mark_eV": -2.5}, "Si 3p": {"electrons_per_atom": 3.0, "centre_eV": -2.7, "lower_mark_eV": -6.0, "upper_mark_eV": -0.7}}, "states_at_the_fermi_level_per_eV_per_atom": 0.41, "mean_states_per_eV_per_atom_in_ranges_from_the_fermi_level": {"−1.5 to 0 eV": 0.59, "−0.3 to 0 eV": 0.45, "0 to 0.3 eV": 0.35, "0 to 1.5 eV": 0.45}, "shares_at_the_fermi_level_percent": {"La 5d": 45, "Si 3p": 31, "La 4f": 7, "Cu 3d": 6, "the rest": 10}, "states_at_the_fermi_level_per_eV_per_atom_of_its_element": {"La 5d": 0.56, "La 4f": 0.091, "Cu 3d": 0.11, "Si 3p": 0.29}}, "structure": {"cell": {"a": 11.487, "b": 4.119, "c": 8.518, "beta": 111.18}, "sites": [["La", "2a", 0, 0, 0], ["La", "4i", 0.3915, 0, 0.326], ["Cu", "4i", 0.3183, 0, 0.6855], ["Si", "4i", 0.1348, 0, 0.4089], ["Si", "4i", 0.2733, 0, 0.9388]], "relaxed_in": "r²SCAN", "starting_structure": "a calculated one from the Alexandria database"}, "ground_state": {"method": "r²SCAN", "program": "our DFT code", "energy_above_hull_meV_per_atom": 112, "magnetic_order": "none"}, "notes_on_the_results": {"notes": ["Within 1.5 eV of the Fermi level the density of states, per eV and atom and averaged over about 0.1 eV, is highest (0.81) at −1.00 eV. Within 1.5 eV of the Fermi level it is lowest (0.31) at +0.30 eV.", "The remaining notes are on the crystal's structure and ground state.", "The crystal lies 112 meV per atom above another structure of this formula, one from Alexandria in space group C2/m too but with its atoms arranged differently."]}, "run_times": {"this_property": ["Our DFT code, r²SCAN single point with density of states (9 atoms, 405 k-points, 2,601-point k-mesh for the density of states): 77 s on 16 vCPUs (Intel Xeon)."]}}